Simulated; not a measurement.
{"formula": "Rb2SrTa2O7", "space_group": "I4/mmm", "property": "refractive index and optical absorption", "method": {"name": "r²SCAN by independent particles, moved to HSE06's gap, without excitons, local fields, phonons or spin–orbit coupling", "program": "dft", "known_error": "In our tests on 54 crystals with direct gaps over 1.2 eV, it missed the refractive index measured below the gap by 3% on average, while Abbe numbers were about a quarter too high, and absorption near the edge was often only half the measured."}, "notes": ["The onsets share the error of HSE06's gap. In our tests on 25 oxides of early transition metals to which it gave 2 to 4 eV, HSE06 missed the measured gap, mostly an edge of absorption, by 0.4 eV on average, and was usually too wide.", "The remaining notes are on the crystal's structure and ground state.", "The gap in r²SCAN is typically 20 to 30% too narrow, by our tests."], "caution": "Some of these results are doubtful; see the notes after them.", "structure": {"cell": {"a": 3.999, "c": 22.572}, "sites": [["Rb", "4e", 0, 0, 0.193], ["Sr", "2a", 0, 0, 0], ["Ta", "4e", 0, 0, 0.4073], ["O", "2b", 0, 0, 0.5], ["O", "4e", 0, 0, 0.3251], ["O", "8g", 0, 0.5, 0.0843]], "relaxed_in": "r²SCAN", "starting_structure": "a calculated one, made by putting other elements into a structure from the Materials Project or the Crystallography Open Database and relaxing it with the learned potential PET-OMat"}, "values": {"refractive_index_at_long_wavelengths": 1.94, "electronic_permittivity": 3.77, "refractive_index_at_589_nm": 1.98, "refractive_index_at_589_nm_by_polarisation": {"across c": 1.97, "along c": 2.02}, "birefringence_at_long_wavelengths": 0.051, "birefringence_at_589_nm": 0.051, "abbe_number": 33, "onset_of_direct_absorption_at_1_per_μm_eV": 4.77, "onset_above_band_gap_eV": 1.16, "onset_of_direct_absorption_at_10_per_μm_eV": 5.36, "direct_absorption_at_589_nm_per_μm": 0, "efficiency_of_an_ideal_solar_cell_0.5_μm_thick_by_direct_absorption_percent": 0.0}, "ground_state": {"method": "r²SCAN", "program": "dft", "energy_above_hull_meV_per_atom": 0, "magnetic_order": "none"}, "notes_on_the_results": {"notes": ["Every transition is moved up by 1.04 eV, which makes the least direct gap 4.15 eV, as in HSE06. The band gap in HSE06 is 3.61 eV, and without phonons nothing is absorbed between the two.", "The transition across r²SCAN's least direct gap, at Γ, is forbidden or nearly so: its Kane energy 2|p|²/m is under 0.01 eV. The first transition at that point whose mean Kane energy is 1 eV or more lies 0.64 eV higher.", "Direct absorption that is under 1 per μm, but can still matter in a thick piece, begins at the least direct gap of 4.15 eV.", "Some polarisation reaches 1 per μm at 4.76 eV, and at 5.72 eV all of them do, a spread of 0.96 eV. By axis, it is first reached at 4.76 eV across c and 5.72 eV along c.", "Up to 11 eV, the mean ε₂, smoothed by 0.1 eV, has a peak of 5.4 at 7.7 eV.", "Spin–orbit coupling, which is left out, narrows the least direct gap by 0.09 eV, and may move the onsets by as much."]}, "run_times": {"this_property": ["HSE06 single point with band energies (12 atoms, 49 k-points, bands at 4 k-points): 8 s on 16 vCPUs (Intel Xeon).", "r²SCAN single point with independent-particle optics (12 atoms, 100 k-points, 50-point k-mesh for the optics, 102 bands, k·p interpolation between the k-points): 60 s on 4 vCPUs (Intel Xeon).", "r²SCAN single point with independent-particle optics (12 atoms, 100 k-points, 1 k-point for the optics, 35 empty bands): 16 s on 4 vCPUs (Intel Xeon).", "Together these used 7.2 vCPU-minutes."]}}